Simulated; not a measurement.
{"formula": "K5AgO2Se", "space_group": "P4/mmm", "property": "effective masses", "method": {"name": "r²SCAN+rVV10 without spin–orbit coupling or phonons, as the bare bands' conductivity masses, averaged over each edge's carriers at 300 K", "program": "The DFT code and BoltzTraP2 26.3.1", "known_error": "We have no test on bands as narrow as its holes', whose masses depend strongly on the functional, and whose real carriers often hop as small polarons, while in our tests the electrons' masses of 12 semiconductors were 8% off HSE06's."}, "notes": ["A carrier's mass is the harmonic mean over directions.", "The distance to the next band is the least at one k-point, among the states within 0.1 eV of the edge.", "The remaining notes are on the crystal's structure and ground state.", "r²SCAN+rVV10 puts Cu's and Ag's filled d levels too high, so such a compound's gap is typically 0.6 to 1.1 eV too narrow, and can close."], "caution": "Some of these results are doubtful; see the notes after them.", "values": {"electron_mass_mₑ": 1.2, "electron_masses_by_direction_mₑ": {"in the ab plane": 1.0, "along c": 2.1}, "electron_density_of_states_mass_mₑ": 1.9, "effective_density_of_conduction_states_at_300_K_per_cm3": 6.8e+19, "conduction_bottom_at": "X", "distance_to_the_next_conduction_band_eV": 1.76, "hole_mass_mₑ": 3.3, "hole_masses_by_direction_mₑ": {"in the ab plane": 2.4, "along c": 11}, "hole_density_of_states_mass_mₑ": 6.6, "effective_density_of_valence_states_at_300_K_per_cm3": 4.3e+20, "valence_top_at": "Z", "distance_to_the_next_valence_band_eV": 0.0}, "structure": {"cell": {"a": 5.222, "c": 9.167}, "sites": [["K", "1a", 0, 0, 0], ["K", "4i", 0, 0.5, 0.2457], ["Ag", "1b", 0, 0, 0.5], ["O", "2g", 0, 0, 0.2815], ["Se", "1c", 0.5, 0.5, 0]], "relaxed_in": "r²SCAN+rVV10", "starting_structure": "a calculated one from the Open Quantum Materials Database"}, "ground_state": {"method": "r²SCAN+rVV10", "program": "dft", "energy_above_hull_meV_per_atom": 0, "magnetic_order": "none"}, "notes_on_the_results": {"notes": ["Two bands meet at the valence top, to within 5 meV.", "HSE06 puts the conduction bottom at Γ, so the electrons' masses may differ from these."]}, "run_times": {"this_property": ["r²SCAN+rVV10 single point with band energies (9 atoms, 36 k-points, bands at 30 k-points): 16 s on 4 vCPUs (Intel Xeon).", "r²SCAN+rVV10 single point with band energies, 4 runs (9 atoms, 36 k-points): from 6 s (bands at 247 k-points) to 10 s (bands at 320 k-points) on 16 vCPUs, summing to 33 s.", "BoltzTraP2, band interpolation and Boltzmann transport (9 atoms, 3 bands, 387 irreducible k-points): 3 s on 4 vCPUs (Intel Xeon).", "Together these used 10 vCPU-minutes."]}}